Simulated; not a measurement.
{"formula": "YPd2In", "space_group": "P6_3/mmc", "property": "plasma frequency and Fermi velocity", "method": {"name": "r²SCAN", "program": "The DFT code and BoltzTraP2 26.3.1", "known_error": "In our tests on 28 metals, its plasma frequencies missed the measured ones by 13% in the median and were mostly too high, most of all in the magnets Fe and FeSn, at 1.7 and 2.6 times the measured."}, "notes": ["BoltzTraP2 interpolated the bands from 640 irreducible k-points. The sums over the Fermi surface are at 300 K, without spin–orbit coupling. The plasma frequency is Drude's, unscreened. All electrons are taken to have one mean free path λ, which isn't calculated. Correlations that make electrons heavier are left out."], "values": {"plasma_frequency_eV": 5.17, "rms_fermi_velocity_1e5_m_per_s": 5.99, "resistivity_times_mean_free_path_1e-16_ohm_m2": 11.7, "lowest_plasma_frequency_eV": 4.08, "highest_plasma_frequency_eV": 5.64, "resistivity_times_mean_free_path_along_best_axis_1e-16_ohm_m2": 10.1, "resistivity_times_mean_free_path_along_worst_axis_1e-16_ohm_m2": 17.5}, "structure": {"cell": {"a": 4.575, "c": 8.913}, "sites": [["Y", "2c", "1/3", "2/3", 0.25], ["Pd", "4f", "1/3", "2/3", 0.5856], ["In", "2a", 0, 0, 0]], "relaxed_in": "r²SCAN", "starting_structure": "a calculated one from the Alexandria database"}, "ground_state": {"method": "r²SCAN", "program": "dft", "energy_above_hull_meV_per_atom": 0, "magnetic_order": "none"}, "notes_on_the_results": {"notes": ["The plasma frequency is 5.64 eV in the ab plane and 4.08 along c, with a root mean square of 5.17. On their own k-mesh, these sums have 0.58 states per eV and atom at the Fermi level.", "The resistivity times λ is 10.1 × 10⁻¹⁶ Ω m² in the ab plane and 17.5 along c, with a harmonic mean of 11.7."]}, "run_times": {"this_property": ["r²SCAN single point with band energies, 2 runs (8 atoms, 405 k-points): 7 s (bands at 56 k-points) and 10 s (bands at 120 k-points) on 4 vCPUs (AMD EPYC).", "r²SCAN single point with band energies, 5 runs (8 atoms, 405 k-points): from 7 s (bands at 264 k-points) to 17 s (bands at 320 k-points) on 16 vCPUs (AMD EPYC), summing to 60 s.", "BoltzTraP2, band interpolation and Boltzmann transport, 4 runs (8 atoms): from 6 s (5 bands, 56 irreducible k-points) to 11 s (6 bands, 640 irreducible k-points) on 4 vCPUs (AMD EPYC), summing to 31 s.", "Together these used 19 vCPU-minutes."]}}